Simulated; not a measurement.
{"layers_of": "EtCp", "formula": "C7H9", "series": "Only the coverage changes.", "abbreviations": {"EtCp": "ethylcyclopentadienyl, C7H9"}, "face": "Rh(100)", "about": "Part of a network of reactions for the thermal atomic layer deposition of Rh on itself. The slab was cut from the crystal at rev-vdW-DF2's lattice (a = 3.811 Å), and is 7.6 Å thick, with its lowest 60% of atoms held. In rev-vdW-DF2 its surface energy is 14% above that of the lowest face that was tried, (111). In rev-vdW-DF2's tests of this slab with Cl, CO and an adatom, a finer k-mesh than the energies' moved an energy of adsorption by up to 0.01 eV (0.6%), a wider cell (where the site was the same) by 0.007 eV (0.4%), and more held layers by 0.02 eV (1.1%), where the percentages are of those energies' mean size.", "method": "Plane-wave PAW DFT in our DFT code. rev-vdW-DF2 made the structures and vibrations, from starts that learned potentials proposed, and r²SCAN+rVV10, optB88-vdW and RPBE are single points on those structures. optB88-vdW is close kin to rev-vdW-DF2, so their agreement shows little. RPBE has no dispersion, so it binds large fragments too weakly, to the slab and to each other. A star marks what is adsorbed. Energies are electronic, with no zero-point energy unless they say so. PET-MAD ran with D3 dispersion. The slab is Rh125, with its lowest 75 atoms held, in a cell of 1.82 nm² by 27.5 Å, with a dipole correction. Its k-mesh is 2×2 shifted for structures and 3×3 shifted for energies, which are extrapolated from a Gaussian smearing of 0.2 eV. Each energy had a search for lower electronic states. rev-vdW-DF2's also tested for a magnet, and the other methods have spin only where it found one. Each layer is the lowest that was found with every copy whole and touching the slab, and with no atom of the slab over about 1.8 Å from its site. It has to repeat with the cell, so an order that doesn't fit is missed. Copies may not come within bonding distance, of about 1.25 single bonds, except by metal, Si or B atoms, or as bare P. Nothing here tests a layer against breaking up, or against a compound of the film. The cell holds only a few copies, and some counts can't pack evenly in it. So where the binding jumps, and by how much, depends on the cell as well as on the ligand. ", "known_errors": ["Against 9 binding energies of H, O and small molecules on Ru, Rh and Ir, derived from measurements, the mean absolute error was 0.33 eV (29% of the mean size) in rev-vdW-DF2, 0.49 (43%) in r²SCAN+rVV10, 0.33 (29%) in optB88-vdW and 0.29 (25%) in RPBE. In rev-vdW-DF2, all of them were too strong. RPBE's error is mostly that of NH₃ and two alkanes, which it binds too weakly or not at all. In rev-vdW-DF2, 7 differences between them of over 0.2 eV (0.61 on average) were 25% off, and 100% had the right sign. So rev-vdW-DF2 missed our pass mark (0.2 eV and 25%, with differences under 50% off and 85% right in sign). Trends between faces are barely tested. No measured case had a halogen, a precursor or a large ligand, or was on Mo or a compound.", "Against the 7 densest layers seen in vacuum on Ru and Rh, the mean absolute error was 0.10 of a layer (17% of the mean size) in rev-vdW-DF2, 0.14 (23%) in r²SCAN+rVV10, 0.10 (17%) in optB88-vdW and 0.08 (14%) in RPBE. Ours end where one more molecule binds by under 30 kT, partly at assumed temperatures, and Cl's and Br's were 56% and 31% too dense in rev-vdW-DF2, though slow sticking may limit the measured ones. Against 2 measured falls of binding with coverage on Ru, the mean absolute error was 0.18 eV (41% of the mean size) in rev-vdW-DF2, 0.15 (34%) in r²SCAN+rVV10, 0.18 (40%) in optB88-vdW and 0.07 (16%) in RPBE. So rev-vdW-DF2 met our pass mark (20% in the layers, and 0.2 eV and 50% in the falls). No measured case was of a large ligand, or on Mo or a compound.", "For 42 random fragments and faces, a search twice as long from another seed differed by 0.010 eV a copy on average over 216 counts (4% of their mean change with coverage), and 0.24 at worst, where no atom of the slab had moved by over 0.8 Å. Where one had, it was 0.037 eV a copy on average over 69 counts (11% of their mean change with coverage), and 0.23 at worst.", "In 54 random cases with no spin in the narrower cells, VASP's r²SCAN+rVV10 gave the changes in a copy's mean energy with coverage within 0.011 eV of this program's on average (2.4% of their mean size), and 0.05 eV at worst."], "search": "At each count the learned potential PET-MAD began 64 to 112 relaxations, of ordered and random arrangements and of changes to the lowest. Another learned potential also ranked the lowest, with short anneals. DFT relaxed up to 5 of each count, and a lower one may exist.", "reaction": "7 CH4(g) → (EtCp)* + 9.5 H2(g)", "how_to_read": "A further copy's energy is the mean for those added since the row before. Structures have z from the clean slab's highest atom, and leave out H. Distances between copies leave out H.", "clean_face_in_rev-vdW-DF2": {"sides_Å": [[13.48, 0.0], [0.0, 13.48]], "repeats_of_its_smallest_cell": 25, "work_function_eV": 5.37, "highest_atoms_Å": "Rh 1.35 1.35 -1.83; Rh 1.35 4.04 -1.83; Rh 1.35 6.74 -1.83; Rh 1.35 9.43 -1.83; Rh 1.35 12.13 -1.83; Rh 4.04 1.35 -1.83; Rh 4.04 4.04 -1.83; Rh 4.04 6.74 -1.83; Rh 4.04 9.43 -1.83; Rh 4.04 12.13 -1.83; Rh 6.74 1.35 -1.83; Rh 6.74 4.04 -1.83; Rh 6.74 6.74 -1.83; Rh 6.74 9.43 -1.83; Rh 6.74 12.13 -1.83; Rh 9.43 1.35 -1.83; Rh 9.43 4.04 -1.83; Rh 9.43 6.74 -1.83; Rh 9.43 9.43 -1.83; Rh 9.43 12.13 -1.83; Rh 12.13 1.35 -1.83; Rh 12.13 4.04 -1.83; Rh 12.13 6.74 -1.83; Rh 12.13 9.43 -1.83; Rh 12.13 12.13 -1.83; Rh 0.00 0.00 0.00; Rh 0.00 2.70 0.00; Rh 0.00 5.39 0.00; Rh 0.00 8.09 0.00; Rh 0.00 10.78 0.00; Rh 2.69 0.00 0.00; Rh 2.69 2.70 0.00; Rh 2.70 5.39 0.00; Rh 2.70 8.09 0.00; Rh 2.69 10.78 0.00; Rh 5.39 0.00 0.00; Rh 5.39 2.70 0.00; Rh 5.39 5.39 0.00; Rh 5.39 8.09 0.00; Rh 5.39 10.78 0.00; Rh 8.09 0.00 0.00; Rh 8.09 2.70 0.00; Rh 8.09 5.39 0.00; Rh 8.09 8.09 0.00; Rh 8.09 10.78 0.00; Rh 10.78 0.00 0.00; Rh 10.78 2.70 0.00; Rh 10.78 5.39 0.00; Rh 10.78 8.09 0.00; Rh 10.78 10.78 0.00"}, "layers": [{"copies": 1, "per_nm²": 0.6, "each_further_copy_eV": {"rev-vdW-DF2": 4.14, "r²SCAN+rVV10": 4.67, "optB88-vdW": 4.2, "RPBE": 6.68, "range": "2.54 eV, 52% of their mean size (0.53 eV without RPBE)", "signs": "agree"}, "in_rev-vdW-DF2": {"copies_by_their_bonds": {"C to 1 Rh (×5)": 1}, "bonds_to_the_slab_Å": {"C–Rh": "2.13 to 2.29"}, "mean_bader_charge_e": -0.14, "work_function_eV": 4.77, "largest_move_of_a_slab_atom_Å": 0.12, "structure_Å": "C 4.47 4.20 4.38; C 4.77 4.09 2.88; C 4.51 5.38 2.16; C 5.44 6.48 2.12; C 4.72 7.75 2.05; C 3.28 7.43 2.01; C 3.15 5.96 2.04"}}, {"copies": 2, "per_nm²": 1.1, "each_further_copy_eV": {"rev-vdW-DF2": 4.22, "r²SCAN+rVV10": 4.72, "optB88-vdW": 4.27, "RPBE": 7.05, "range": "2.83 eV, 56% of their mean size (0.50 eV without RPBE)", "signs": "agree"}, "mean_of_all_copies_eV": {"rev-vdW-DF2": 4.18, "r²SCAN+rVV10": 4.7, "optB88-vdW": 4.24, "RPBE": 6.86}, "in_rev-vdW-DF2": {"copies_by_their_bonds": {"C to 1 Rh (×5)": 2}, "bonds_to_the_slab_Å": {"C–Rh": "2.13 to 2.28"}, "to_the_nearest_other_copy_Å": "4.06", "mean_bader_charge_e": -0.2, "work_function_eV": 4.34, "largest_move_of_a_slab_atom_Å": 0.14, "structure_Å": "C 12.35 3.51 3.38; C 12.11 2.08 2.90; C 10.80 1.84 2.18; C 9.71 2.77 2.14; C 8.44 2.04 2.04; C 8.76 0.60 2.00; C 10.24 0.48 2.04; C 8.86 6.59 3.21; C 8.84 8.10 2.99; C 7.73 8.64 2.09; C 6.37 8.07 2.11; C 5.41 9.13 2.11; C 6.11 10.41 2.04; C 7.56 10.12 2.00"}}, {"copies": 3, "per_nm²": 1.7, "each_further_copy_eV": {"rev-vdW-DF2": 4.3, "r²SCAN+rVV10": 4.83, "optB88-vdW": 4.34, "RPBE": 7.14, "range": "2.84 eV, 55% of their mean size (0.53 eV without RPBE)", "signs": "agree"}, "mean_of_all_copies_eV": {"rev-vdW-DF2": 4.22, "r²SCAN+rVV10": 4.74, "optB88-vdW": 4.27, "RPBE": 6.95}, "in_rev-vdW-DF2": {"copies_by_their_bonds": {"C to 1 Rh (×5)": 3}, "bonds_to_the_slab_Å": {"C–Rh": "2.13 to 2.31"}, "to_the_nearest_other_copy_Å": "3.77 to 3.97", "mean_bader_charge_e": -0.25, "work_function_eV": 4.04, "largest_move_of_a_slab_atom_Å": 0.13, "structure_Å": "C 9.60 4.46 3.35; C 9.37 5.91 2.94; C 8.08 6.18 2.18; C 6.95 5.29 2.13; C 5.71 6.05 2.04; C 6.07 7.49 2.00; C 7.56 7.56 2.04; C 1.16 14.22 3.23; C 2.67 14.23 2.98; C 3.21 13.13 2.09; C 2.63 11.77 2.12; C 3.69 10.80 2.11; C 4.98 11.49 2.03; C 4.69 12.95 2.00; C 12.28 10.04 3.25; C 10.78 10.03 2.98; C 10.26 11.14 2.09; C 10.85 12.49 2.12; C 9.81 13.48 2.12; C 8.51 12.80 2.03; C 8.78 11.34 2.00"}}, {"copies": 4, "per_nm²": 2.2, "each_further_copy_eV": {"rev-vdW-DF2": 4.29, "r²SCAN+rVV10": 4.84, "optB88-vdW": 4.3, "RPBE": 7.18, "range": "2.89 eV, 56% of their mean size (0.55 eV without RPBE)", "signs": "agree"}, "mean_of_all_copies_eV": {"rev-vdW-DF2": 4.24, "r²SCAN+rVV10": 4.76, "optB88-vdW": 4.28, "RPBE": 7.01}, "in_rev-vdW-DF2": {"copies_by_their_bonds": {"C to 1 Rh (×5)": 3, "C to 1 Rh (×4); C to 2 Rh": 1}, "bonds_to_the_slab_Å": {"C–Rh": "2.12 to 2.49"}, "to_the_nearest_other_copy_Å": "3.71 to 3.77", "mean_bader_charge_e": -0.28, "work_function_eV": 3.82, "largest_move_of_a_slab_atom_Å": 0.16, "structure_Å": "C -1.47 3.46 3.30; C 0.02 3.51 2.98; C 0.55 2.40 2.09; C -0.05 1.05 2.11; C 0.98 0.06 2.10; C 2.28 0.73 2.03; C 2.02 2.19 2.00; C 7.39 3.68 4.40; C 7.77 3.79 2.91; C 7.37 2.56 2.13; C 8.22 1.38 2.10; C 7.40 0.18 2.07; C 5.99 0.60 2.01; C 5.97 2.09 2.02; C 9.31 7.32 3.26; C 10.81 7.32 2.99; C 11.33 8.42 2.08; C 10.76 9.79 2.12; C 11.83 10.75 2.11; C 13.11 10.04 2.02; C 12.81 8.59 1.99; C 6.17 9.74 3.36; C 4.73 9.44 2.94; C 4.51 8.15 2.19; C 5.43 7.04 2.15; C 4.69 5.78 2.03; C 3.25 6.11 1.99; C 3.14 7.60 2.03"}}, {"copies": 5, "per_nm²": 2.8, "each_further_copy_eV": {"rev-vdW-DF2": 4.72, "r²SCAN+rVV10": 5.3, "optB88-vdW": 4.78, "RPBE": 7.67, "range": "2.95 eV, 53% of their mean size (0.58 eV without RPBE)", "signs": "agree"}, "mean_of_all_copies_eV": {"rev-vdW-DF2": 4.33, "r²SCAN+rVV10": 4.87, "optB88-vdW": 4.38, "RPBE": 7.14}, "in_rev-vdW-DF2": {"copies_by_their_bonds": {"C to 1 Rh (×4); C to 2 Rh": 5}, "bonds_to_the_slab_Å": {"C–Rh": "2.12 to 2.45"}, "to_the_nearest_other_copy_Å": "3.67 to 3.68", "mean_bader_charge_e": -0.31, "work_function_eV": 3.71, "largest_move_of_a_slab_atom_Å": 0.1, "structure_Å": "C 1.96 1.81 4.43; C 2.29 1.62 2.94; C 1.92 2.83 2.11; C 2.75 4.02 2.09; C 1.91 5.20 2.06; C 0.51 4.77 2.01; C 0.51 3.28 2.01; C 12.75 9.90 4.43; C 13.08 9.71 2.94; C 12.70 10.91 2.11; C 13.53 12.11 2.09; C 12.69 13.29 2.06; C 11.29 12.86 2.01; C 11.29 11.37 2.01; C 10.06 4.51 4.43; C 10.38 4.32 2.94; C 10.01 5.52 2.11; C 10.83 6.72 2.09; C 10.00 7.90 2.06; C 8.59 7.46 2.01; C 8.59 5.98 2.01; C 7.36 -0.89 4.43; C 7.69 -1.07 2.94; C 7.31 0.13 2.11; C 8.14 1.33 2.09; C 7.30 2.51 2.06; C 5.90 2.07 2.01; C 5.90 0.59 2.01; C 4.65 7.19 4.43; C 4.99 7.01 2.94; C 4.61 8.22 2.11; C 5.44 9.41 2.09; C 4.61 10.59 2.06; C 3.20 10.16 2.00; C 3.20 8.67 2.01"}}, {"copies": 6, "per_nm²": 3.3, "each_further_copy_eV": {"rev-vdW-DF2": 8.7, "r²SCAN+rVV10": 9.48, "optB88-vdW": 8.52, "RPBE": 11.55, "range": "3.03 eV, 32% of their mean size (0.96 eV without RPBE)", "signs": "agree"}, "mean_of_all_copies_eV": {"rev-vdW-DF2": 5.06, "r²SCAN+rVV10": 5.64, "optB88-vdW": 5.07, "RPBE": 7.88}, "in_rev-vdW-DF2": {"copies_by_their_bonds": {"C to 1 Rh (×5)": 4, "C to 1 Rh": 1, "C to 1 Rh (×4); C to 2 Rh": 1}, "bonds_to_the_slab_Å": {"C–Rh": "2.06 to 2.44"}, "to_the_nearest_other_copy_Å": "2.62 to 3.27", "mean_bader_charge_e": -0.29, "work_function_eV": 3.83, "largest_move_of_a_slab_atom_Å": 0.42, "structure_Å": "C 11.49 11.10 5.43; C 11.56 12.61 5.19; C 12.52 13.03 4.11; C 13.11 14.36 4.03; C 13.94 14.42 2.93; C 13.87 13.14 2.23; C 12.98 12.31 3.03; C 8.96 7.54 4.66; C 8.73 7.17 3.19; C 8.99 8.34 2.26; C 7.91 9.25 2.07; C 8.42 10.62 1.97; C 9.89 10.53 1.96; C 10.24 9.12 2.16; C 7.14 0.98 4.43; C 7.01 0.52 2.97; C 8.16 0.96 2.11; C 8.58 2.38 2.01; C 10.06 2.41 1.99; C 10.53 1.03 1.98; C 9.37 0.17 2.04; C 13.24 7.66 4.63; C 13.48 8.22 3.22; C 13.06 7.26 2.13; C 13.77 5.97 2.09; C 12.84 4.87 2.04; C 11.48 5.43 1.97; C 11.61 6.89 2.08; C 5.40 5.00 4.50; C 5.82 5.33 3.06; C 4.94 4.67 2.02; C 3.50 5.03 2.00; C 2.73 3.78 2.09; C 3.63 2.67 2.09; C 5.00 3.19 1.99; C 3.12 12.24 4.31; C 3.70 12.33 2.89; C 3.71 11.00 2.18; C 2.63 10.05 2.12; C 3.19 8.69 2.00; C 4.67 8.82 1.97; C 4.97 10.27 2.04"}}, {"copies": 7, "per_nm²": 3.9, "each_further_copy_eV": {"rev-vdW-DF2": 8.0, "r²SCAN+rVV10": 8.7, "optB88-vdW": 8.03, "RPBE": 11.03, "range": "3.03 eV, 34% of their mean size (0.70 eV without RPBE)", "signs": "agree"}, "mean_of_all_copies_eV": {"rev-vdW-DF2": 5.48, "r²SCAN+rVV10": 6.08, "optB88-vdW": 5.49, "RPBE": 8.33}, "in_rev-vdW-DF2": {"copies_by_their_bonds": {"C to 1 Rh (×5)": 4, "C to 1 Rh (×2)": 1, "C to 1 Rh (×2); C to 2 Rh (×3)": 1, "C to 1 Rh (×2); H to 1 Rh": 1}, "bonds_to_the_slab_Å": {"C–Rh": "2.08 to 2.40", "H–Rh": "1.98"}, "to_the_nearest_other_copy_Å": "2.74 to 3.18", "mean_bader_charge_e": -0.3, "work_function_eV": 3.7, "largest_move_of_a_slab_atom_Å": 0.25, "structure_Å": "C 8.92 3.82 6.57; C 9.66 4.52 5.43; C 8.96 4.41 4.11; C 8.63 3.20 3.45; C 7.94 3.50 2.25; C 7.86 4.95 2.16; C 8.48 5.47 3.34; C 14.05 5.81 4.59; C 13.81 4.78 3.47; C 13.10 5.38 2.25; C 11.64 5.26 2.14; C 11.08 6.57 1.98; C 12.18 7.55 1.87; C 13.42 6.76 1.89; C 7.21 10.63 4.58; C 6.67 10.32 3.17; C 7.81 10.18 2.19; C 8.45 8.86 2.01; C 9.92 9.09 2.01; C 10.14 10.55 1.94; C 8.82 11.18 2.04; C 6.40 0.85 4.46; C 6.64 0.48 2.99; C 5.43 0.75 2.14; C 4.37 -0.21 2.05; C 3.09 0.47 1.97; C 3.35 1.93 1.96; C 4.82 2.09 2.01; C 1.24 13.42 5.63; C 0.71 11.98 5.52; C 0.96 11.36 4.17; C 2.21 11.34 3.50; C 2.07 10.65 2.29; C 0.68 10.23 2.18; C 0.03 10.68 3.38; C 10.95 0.71 4.65; C 10.34 0.10 3.37; C 11.12 0.52 2.13; C 11.24 1.99 1.94; C 12.67 2.31 1.91; C 13.42 1.07 1.99; C 12.49 -0.02 2.04; C 4.73 5.85 4.69; C 4.87 5.00 3.41; C 4.62 5.84 2.16; C 5.34 7.13 2.08; C 4.38 8.20 2.02; C 3.04 7.63 1.96; C 3.18 6.16 1.96"}}], "denser_layers": "The search stopped once further copies bound over 3.5 eV more weakly than a lone one on PET-MAD. Beyond 5 in the cell further copies bind over 3.5 eV more weakly than a lone one in rev-vdW-DF2, so those rows are forced packings. A real layer may saturate well before that.", "unevenness": "In rev-vdW-DF2 these counts lie above patches of a thinner and a denser layer: 6 (0.35 eV a cell). Either the copies gather into islands, or the cell or the search missed a lower arrangement.", "whether_the_methods_agree_on_further_copies": {"margin_eV": 0.05, "on_each_member's_sign": {"agree": 7, "disagree": 0}, "on_each_pair's_order": {"agree": 18, "disagree": 0, "too_close_to_tell": 3}}, "run_times": ["a search for a fragment's layers with the learned potential PET-MAD (237 atoms): 4,815 s on 16 vCPUs (AMD EPYC).", "anneals by molecular dynamics, and relaxations with a learned potential, and not DFT, 7 runs (141 to 237 atoms): 103 to 187 s each on one shared H100.", "relaxations with a learned potential, and not DFT, 7 runs (141 to 237 atoms): 2 to 3 s each on one shared H100.", "rev-vdW-DF2 relaxation of a slab in our DFT code, 28 runs (125 to 237 atoms): 137 to 3,025 s each on 16 vCPUs (AMD EPYC, Intel Xeon).", "a run of our DFT code that needed more memory, 5 runs (125 to 189 atoms): 275 to 1,071 s each on 16 vCPUs (AMD EPYC, Intel Xeon).", "rev-vdW-DF2 single point on a slab in our DFT code, with a search for lower electronic states, 8 runs (125 to 237 atoms): 482 to 2,148 s each on 32 vCPUs (AMD EPYC, Intel Xeon).", "r²SCAN+rVV10 single point on a slab in our DFT code, with a search for lower electronic states, 5 runs (125 to 189 atoms): 551 to 1,644 s each on 16 vCPUs (AMD EPYC, Intel Xeon).", "optB88-vdW single point on a slab in our DFT code, with a search for lower electronic states, 5 runs (125 to 189 atoms): 210 to 288 s each on 16 vCPUs (AMD EPYC).", "RPBE single point on a slab in our DFT code, with a search for lower electronic states, 5 runs (125 to 189 atoms): 101 to 252 s each on 16 vCPUs (AMD EPYC, Intel Xeon).", "rev-vdW-DF2 single point on a slab in our DFT code, with a search for lower electronic states (125 atoms): 273 s on 16 vCPUs (Intel Xeon).", "r²SCAN+rVV10 single point on a slab in our DFT code, with a search for lower electronic states, 3 runs (205 to 237 atoms): 331 to 914 s each on 32 vCPUs (AMD EPYC, Intel Xeon).", "optB88-vdW single point on a slab in our DFT code, with a search for lower electronic states, 3 runs (205 to 237 atoms): 100 to 177 s each on 32 vCPUs (AMD EPYC).", "RPBE single point on a slab in our DFT code, with a search for lower electronic states, 3 runs (205 to 237 atoms): 97 to 142 s each on 32 vCPUs (AMD EPYC, Intel Xeon)."]}